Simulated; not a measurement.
{"formula": "AgPd2F5", "space_group": "C2/m", "property": "magnetic ground state among collinear orders", "method": {"name": "r²SCAN", "program": "dft", "known_error": "On insulators without a U in our tests, it told rightly whether a magnet has a net moment or is an antiferromagnet in 124 of 135, missed measured ordered moments by 0.4 μB on average, and gave an order to 9 of 22 that really have none. Its competing phases and elements may have used one too. Put on one zero, their energies agreed within 0.13 meV per atom in nine of ten, but about one magnetic run in fifty ended in another state."}, "notes": ["The moments are spins alone, and a site's is that within a sphere whose radius is about 0.4 of its atom's shortest bond.", "A label such as Pd3 counts that element's sites, in the structure's order."], "caution": "Some of these results are doubtful; see the notes after them.", "values": {"magnetic_order": "antiferromagnetic", "kind_of_order_is_decided_in_this_method": true, "net_moment_μB_per_formula_unit": 0.0, "site_moments_μB": {"Pd3": [1.36, -1.36], "Pd2": [0.03, -0.03], "F1": [0.15, -0.15], "F3": [0.07, -0.07], "F2": [0.07, -0.07]}, "list_of_orders": [{"order": "the ground state's order (spins opposed in none of the Pd–Pd pairs at 3.52 Å, all at 6.12 Å and half at 6.16 Å)", "energy_meV_per_magnetic_atom": -1.7}, {"order": "parallel spins", "energy_meV_per_magnetic_atom": 0}, {"order": "spins opposed in half of the Pd–Pd pairs at 3.52 Å, all at 6.12 Å and half at 6.16 Å", "energy_meV_per_magnetic_atom": 1.6}, {"order": "spins opposed in none of the Pd–Pd pairs at 3.52 Å, none at 6.12 Å and all at 6.16 Å", "energy_meV_per_magnetic_atom": 2.6}, {"order": "spins opposed in all of the Pd–Pd pairs at 3.52 Å, all at 6.12 Å and half at 6.16 Å", "energy_meV_per_magnetic_atom": 5.2}]}, "structure": {"cell": {"a": 11.661, "b": 7.066, "c": 6.093, "beta": 114.2}, "sites": [["Ag", "4i", 0.4157, 0, 0.6427], ["Pd", "2a", 0, 0, 0], ["Pd", "2c", 0, 0, 0.5], ["Pd", "4e", 0.25, 0.25, 0], ["F", "4i", 0.3636, 0, 0.0794], ["F", "8j", 0.1232, 0.197, 0.174], ["F", "8j", 0.1259, 0.2049, 0.6239]], "relaxed_in": "r²SCAN", "starting_structure": "a calculated one, made by putting other elements into a structure from the Materials Project or the Crystallography Open Database and relaxing it with the learned potential PET-OMat"}, "ground_state": {"method": "r²SCAN", "program": "dft", "energy_above_hull_meV_per_atom": 56}, "notes_on_the_results": {"notes": ["By their coarse meshes of k-points, the list's energies can be several meV off.", "In a separate calculation of its elastic constants at 0 K, a strain lowered the structure's energy, so it came out mechanically unstable. These values are for it undistorted.", "The crystal's relaxation began in space group Imma with 16 atoms in the primitive cell, and didn't keep that symmetry.", "Spins are parallel out to 3.53 Å, and opposed in all of the Pd3–Pd3 pairs at 5.83 Å and in all at 6.09 Å.", "This is the lowest state found from 11 collinear starts. The list's distances and energies, per magnetic atom, are from rougher runs with fewer k-points, on the structure relaxed from parallel spins. With the two compared states relaxed and with the full k-points, this state lies 4.3 meV per magnetic atom below parallel spins. The list leaves out further states, from +3.0 up. The atoms that count as magnetic here are half of the Pd.", "Without a U, the gap in r²SCAN of a compound with moments on an open d shell can be several times too narrow."]}}